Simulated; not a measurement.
{"material": "amorphous Hf₆₀Al₂₀Zr₁₄Si₆ oxynitride with 49% N", "nominal_atomic_percent": {"Al": 7.92, "Hf": 23.75, "N": 29.6, "O": 30.81, "Si": 2.38, "Zr": 5.54}, "how_its_cells_were_made": "The learned potential PET-MAD-S 1.6 cooled 6 melts of about 101 atoms (starting temperature 4200 to 4500 K) at 93 to 290 K/ps, with its pressure corrected to DFT's, to 45% of their starting temperature, and then to 300 K in a few ps. VASP, in r²SCAN+rVV10 without spin, then relaxed each glass's atoms and volume at 0 K. Springs kept the hot anions from pairing. So fast a quench leaves more disorder than a real glass has, and the composition may really crystallise or unmix.", "cell": "Number 5 of 6. One cell's values scatter about the glass's.", "atoms_in_the_cell": {"Al": 8, "Hf": 24, "N": 30, "O": 31, "Si": 2, "Zr": 6}, "structure": {"method": "A learned potential's quench, last relaxed in r²SCAN+rVV10 by our DFT code.", "cubic_cell_side_angstrom": 10.821, "positions_angstrom": {"Al": [[9.21, 0.41, 10.0], [4.18, 6.04, 6.12], [7.09, 2.91, 5.52], [3.15, 1.07, 2.98], [0.93, 10.58, 8.18], [0.53, 0.81, 1.44], [2.49, 3.6, 5.38], [0.92, 5.85, 6.23]], "Hf": [[10.52, 3.23, 4.19], [2.95, 8.68, 6.02], [3.76, 1.07, 6.24], [2.9, 8.46, 2.5], [9.06, 0.7, 3.12], [8.73, 8.62, 8.73], [3.11, 10.8, 10.3], [2.68, 3.23, 0.79], [6.71, 2.53, 1.98], [10.74, 2.86, 7.73], [8.91, 0.34, 6.53], [10.14, 5.76, 9.51], [6.17, 7.66, 3.35], [9.74, 3.71, 0.95], [1.77, 7.78, 10.46], [6.61, 9.77, 0.9], [3.0, 5.35, 8.53], [9.1, 8.36, 4.81], [4.88, 4.79, 3.31], [8.05, 4.95, 3.42], [6.2, 8.97, 6.5], [5.81, 1.0, 8.67], [7.85, 3.15, 9.2], [0.91, 0.39, 4.81]], "N": [[4.63, 10.22, 5.48], [7.3, 4.18, 7.15], [5.2, 10.38, 10.16], [9.83, 3.75, 9.58], [1.13, 4.67, 4.74], [9.86, 10.41, 8.39], [6.46, 3.61, 3.86], [4.78, 5.19, 7.58], [2.25, 3.43, 7.22], [9.85, 10.27, 4.73], [8.71, 2.8, 2.67], [7.08, 9.17, 4.57], [1.87, 9.52, 9.36], [5.79, 3.0, 9.08], [1.18, 7.61, 1.65], [4.25, 6.82, 2.48], [0.22, 1.53, 3.09], [2.7, 1.9, 4.63], [7.26, 0.51, 2.08], [2.39, 1.2, 1.14], [6.57, 5.84, 2.38], [1.08, 1.54, 8.83], [3.69, 6.68, 10.04], [10.66, 1.84, 5.86], [2.51, 6.61, 6.85], [5.42, 2.36, 6.46], [4.44, 4.01, 1.53], [1.85, 10.32, 6.5], [3.68, 1.08, 8.45], [10.45, 6.91, 5.47]], "O": [[8.82, 2.07, 7.66], [8.83, 3.93, 5.16], [5.26, 9.38, 2.55], [7.73, 8.43, 1.99], [3.83, 4.72, 5.0], [5.1, 7.32, 5.27], [10.61, 4.95, 7.33], [6.06, 7.77, 0.18], [4.37, 8.6, 7.49], [10.33, 7.92, 10.04], [3.3, 9.02, 0.57], [8.76, 6.61, 8.29], [8.47, 8.84, 6.71], [7.64, 1.19, 9.77], [4.88, 1.36, 2.8], [9.72, 7.51, 3.07], [8.42, 9.63, 10.58], [7.71, 1.24, 4.9], [10.08, 1.45, 0.36], [10.06, 4.91, 2.9], [9.47, 5.77, 0.55], [0.96, 3.92, 1.2], [1.26, 6.01, 9.5], [7.76, 6.47, 4.85], [2.9, 3.49, 9.68], [10.31, 10.13, 1.76], [2.42, 10.31, 3.36], [7.6, 3.52, 0.43], [6.9, 10.79, 7.26], [6.7, 8.35, 8.48], [2.18, 7.78, 4.31]], "Si": [[2.53, 2.34, 8.5], [5.67, 3.76, 7.55]], "Zr": [[5.06, 6.07, 0.76], [8.68, 5.57, 6.5], [0.57, 6.45, 3.51], [4.88, 8.36, 9.46], [9.68, 8.28, 1.21], [6.0, 0.01, 3.97]]}}, "density": {"method": "The volume that VASP's r²SCAN+rVV10 gave after the learned potential's quench.", "known_error": "It was 4% from the measured density (root mean square) in 45 oxide glasses and dense films.", "g_per_cm3": 7.89}, "thermal_conductivity": {"method": "Calculated by the harmonic theory of Allen and Feldman, in r²SCAN+rVV10 without spin, by our plane-wave PAW DFT code. That relaxed the cell's atoms again at its volume, to 0.003 eV/Å, and found its force constants by perturbation theory, at 500 eV and Γ. They were interpolated to 4×4×4 wavevectors, with the long-ranged forces of the Born charges. A mode's diffusivity sums its couplings to the others by the heat flux, and we gave that sum's delta function a Gaussian's standard deviation of 1.2 meV, which is four spacings of the lower half of the modes. The modes have Bose–Einstein statistics, and the structure is frozen at every temperature. Anharmonicity, the long free paths of sound waves, any electrons' heat and a film's interfaces are left out.", "known_error": "It usually reads low, and it failed its check on films. For about 55 bulk oxide glasses at room temperature, it gave a median 0.8 of the measured value, and 0.65 to 1.1 for eight in ten. About a quarter of those were measured as diffusivities, which we multiplied by our own heat capacities. For 19 oxide and nitride films the median was 0.8 too, but that range was 0.5 to 1.6, and it predicted the changes between one laboratory's films no better than assuming none. In–Zn and In–Ga–Zn oxides read 0.45 to 0.75, and no oxide of Hf or Zr could be checked. Other temperatures are nearly unchecked, and the cold values can be much lower still, as Si₃N₄'s was at 100 K.", "at_300_k_w_per_m_k": 0.777, "along_x_y_and_z_at_300_k_w_per_m_k": [0.795, 0.745, 0.792], "by_temperature_w_per_m_k": {"100 K": 0.356, "150 K": 0.502, "200 K": 0.621, "250 K": 0.711, "300 K": 0.777, "400 K": 0.863, "500 K": 0.912, "600 K": 0.942}}, "dielectric_response": {"method": "Perturbation theory in r²SCAN+rVV10 by our DFT code, on a shifted 2×2×2 mesh, with the ions' part from the harmonic modes at Γ. One soft mode can dominate that part in a cell.", "known_error": "These weren't themselves checked against measurements. In 356 oxide cells both constants were a median 2% above those of a method in VASP, whose static constant erred by about 25% against measured oxides. That one was 1.6 to 1.8 times too high for five of nine films with much La or Zr, and only 0.4 to 0.6 of the four highest measured constants, those of Nb₂O₅, SrTa₂O₆, LaLuO₃ and a bismuth borate.", "electronic_dielectric_constant": 5.48, "static_dielectric_constant": 20.9, "mean_born_charges_e": {"Al": 2.92, "Hf": 4.73, "N": -3.1, "O": -2.61, "Si": 3.16, "Zr": 5.11}}, "notes_on_the_results": {"remarks": ["1 of the 6 melts showed Bragg peaks at first, and ended amorphous only when cooled again, faster."]}, "run_times": ["r²SCAN+rVV10 relaxation, perturbation theory with a field and Allen–Feldman sums in our DFT code (101 atoms): 879 s on 16 vCPUs (AMD EPYC)."]}